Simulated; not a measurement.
{"formula": "Sr3Te4O11", "space_group": "P-1", "property": "relaxed structure and formation energy", "method": {"name": "r²SCAN", "program": "our DFT code", "known_error": "On oxides and halides in our tests, it missed measured formation enthalpies by 0.07 eV per atom and volumes by 1% on average. Its competing phases and elements may have used any of our builds. Put on one zero, their energies agreed within 0.13 meV per atom in nine of ten, but about one magnetic run in fifty ended in another state."}, "notes": ["A learned potential took the relaxation's first steps, and DFT finished it. No distortion of lower symmetry was looked for, except any that an order of spins or orbitals brings, so the crystal may be unstable against one.", "The values with spin–orbit coupling rest on a further run, with no atom moved. All the others leave it out. In our tests on six compounds, our DFT code and VASP differed by 0.01 eV per atom on average in the coupling's effect on the formation energy.", "The hull is built from a list of measured and predicted phases of these elements, in the same method. Most of those were relaxed by a learned potential and then loosely by DFT, which in a few left the potential's cell as it was.", "A label such as Sr1 counts that element's sites, in the structure's order.", "The formation energy is relative to fcc Sr (ferromagnetic in r²SCAN, unlike the real metal; the moments lower that metal by about 8 meV per Sr atom), trigonal Te and O₂ molecules.", "The gap in r²SCAN is typically 20 to 30% too narrow, by our tests."], "structure": {"cell": {"a": 7.538, "b": 9.309, "c": 9.587, "alpha": 97.95, "beta": 109.67, "gamma": 101.84}, "sites": [["Sr", "2i", 0.1366, 0.4201, 0.1777], ["Sr", "2i", 0.2956, 0.5414, 0.6155], ["Sr", "2i", 0.3093, 0.0316, 0.1189], ["Te", "2i", 0.0138, 0.7521, 0.2735], ["Te", "2i", 0.077, 0.8592, 0.7005], ["Te", "2i", 0.4596, 0.1959, 0.547], ["Te", "2i", 0.4966, 0.6899, 0.0393], ["O", "2i", 0.0084, 0.9361, 0.8595], ["O", "2i", 0.026, 0.6489, 0.0988], ["O", "2i", 0.0474, 0.605, 0.3857], ["O", "2i", 0.1679, 0.2853, 0.4055], ["O", "2i", 0.1989, 0.7253, 0.7983], ["O", "2i", 0.2978, 0.3593, 0.8088], ["O", "2i", 0.3085, 0.8616, 0.333], ["O", "2i", 0.3967, 0.3185, 0.1101], ["O", "2i", 0.4296, 0.1014, 0.8945], ["O", "2i", 0.4395, 0.597, 0.3732], ["O", "2i", 0.4794, 0.8092, 0.6243]], "relaxed_in": "r²SCAN", "before_relaxation": {"source": "a calculated one from the Alexandria database", "space_group": "P-1", "cell": {"a": 7.676, "b": 9.421, "c": 9.75, "alpha": 98.11, "beta": 110.22, "gamma": 101.28}, "sites": [["Sr", "2i", 0.1379, 0.4192, 0.1774], ["Sr", "2i", 0.2933, 0.5398, 0.6163], ["Sr", "2i", 0.3102, 0.033, 0.1213], ["Te", "2i", 0.0138, 0.75, 0.2719], ["Te", "2i", 0.0759, 0.8583, 0.7035], ["Te", "2i", 0.4634, 0.1986, 0.5464], ["Te", "2i", 0.4991, 0.692, 0.038], ["O", "2i", 0.0097, 0.9361, 0.8626], ["O", "2i", 0.0262, 0.6447, 0.0988], ["O", "2i", 0.0478, 0.605, 0.3864], ["O", "2i", 0.1689, 0.2833, 0.4053], ["O", "2i", 0.1953, 0.7211, 0.7985], ["O", "2i", 0.2971, 0.359, 0.8092], ["O", "2i", 0.3057, 0.8626, 0.3339], ["O", "2i", 0.3941, 0.3152, 0.1099], ["O", "2i", 0.4306, 0.0996, 0.8942], ["O", "2i", 0.4392, 0.5948, 0.3711], ["O", "2i", 0.4775, 0.8051, 0.6245]]}}, "values": {"formation_energy_eV_per_atom": -1.963, "energy_above_hull_meV_per_atom": 0, "cohesive_energy_eV_per_atom": 4.5, "band_gap_eV": 3.62, "gap_is_direct": false, "least_direct_gap_eV": 3.66, "density_g_per_cm3": 5.22, "volume_Å3_per_atom": 16.78, "magnetic_order": "none", "formation_energy_with_spin_orbit_eV_per_atom": -1.951, "band_gap_with_spin_orbit_eV": 3.6, "least_direct_gap_with_spin_orbit_eV": 3.64, "dimensions_of_bonding": 3, "is_polar": false, "nearest_neighbours_Å": {"Te–O": 1.85, "Sr–O": 2.44}, "neighbours": {"Sr1": "8 O (7 at 2.44 to 2.80 and 1 at 3.20 Å)", "Sr2": "9 O at 2.57 to 2.94 Å", "Sr3": "7 O at 2.49 to 2.76 Å", "Te1": "4 O (2 at 1.85 to 1.86 and 2 at 2.09 to 2.18 Å, the nearest two 98° apart)", "Te2, Te3 and Te4": "3 O at 1.85 to 1.97 Å [TeO₃ trigonal pyramid]", "O1 and O10": "1 Te at 1.86 to 1.87 Å and 3 Sr (2 at 2.48 to 2.62 and 1 at 2.94 to 3.20 Å)", "O2, O4, O5, O9 and O11": "1 Te at 1.85 to 1.89 Å and 2 Sr at 2.44 to 2.71 Å", "O3 and O8": "1 Te at 1.86 Å and 3 Sr at 2.57 to 2.80 Å", "O6": "2 Te at 1.92 and 2.18 Å (126° apart) and 1 Sr at 2.68 Å", "O7": "2 Te at 1.97 and 2.09 Å (128° apart) and 1 Sr at 2.76 Å"}, "shortest_distances_of_other_pairs_Å": {"Sr–Te": 3.33, "Sr–Sr": 3.88}, "lowest_mixture_of_other_formulas": [{"formula": "SrTeO3", "space_group": "P2_1/c", "share_of_atoms": 0.556, "formation_energy_eV_per_atom": -2.106, "structure_is_from": "the Materials Project"}, {"formula": "SrTe2O5", "space_group": "P2_1/c", "share_of_atoms": 0.444, "formation_energy_eV_per_atom": -1.747, "structure_is_by_analogy": true}], "energy_above_that_mixture_meV_per_atom": -16}, "measured": ["Measured at an unlisted temperature, in space group P1: a = 7.531 Å, b = 9.240 Å, c = 9.546 Å, α = 98.07°, β = 109.55° and γ = 102.19° (Dytyatyev and Dolgikh, Materials Research Bulletin 34, 733, 1999; COD 1521026). The relaxed volume is 1.4% larger. The relaxed crystal is more symmetric than the measured one: its cell's shape differs by strains of up to 0.6%, and its atoms are displaced by up to 0.20 Å.", "Measured on Sr3Te4O11 (P1): volume 16.54 Å³/atom (diffraction)."], "notes_on_the_results": {"notes": ["Through its 8 O, Sr1 shares faces with 1 Sr and 1 Te, edges with 4 Sr and 1 Te, and corners with 1 Sr and 3 Te. Through its 9 O, Sr2 shares a face with 1 Sr, edges with 5 Sr and 2 Te, and corners with 6 Te. Through its 7 O, Sr3 shares edges with 4 Sr and 1 Te, and corners with 1 Sr and 6 Te. Through its 4 O, Te1 shares edges with 2 Sr, and corners with 3 Sr and 2 Te (Te–O–Te 126 to 128°). Through its 3 O, Te2 shares a face with 1 Sr, and corners with 4 Sr. Through their 3 O, Te3 and Te4 each share an edge with 1 Sr, and corners with 4 Sr and 1 Te (Te–O–Te 126 to 128°).", "No other structure of this formula was found to lie lower.", "The relaxed crystal is itself among the listed phases, one from the Materials Project, and the Materials Project or the COD lists a sample in its space group.", "No moments survive from a start with parallel spins.", "The band gap is indirect, from a point near k = (0.17, −0.46, 0.33) to a point near k = (0.02, 0.25, −0.27). At their nearest, the two edges' k-points lie 0.21 Å⁻¹ apart. The least direct gap lies at a point near k = (0.05, −0.36, 0.34). Here k is in the reciprocal axes of the conventional cell."]}, "run_times": {"relaxation_and_ground_state": ["The learned potential PET-MAD, first guess at the structure, which DFT may not use (36 atoms): 18 s on 4 vCPUs (AMD EPYC).", "Our DFT code, r²SCAN single point, 2 runs (36 atoms): 19 s (18 k-points, spin-polarised) and 31 s (72 k-points) on 16 vCPUs (AMD EPYC).", "Our DFT code, r²SCAN single point (36 atoms, 12 k-points): 21 s on 4 vCPUs (AMD EPYC).", "Our DFT code, r²SCAN relaxation (36 atoms, 18 k-points, 9 steps): 26 s on 16 vCPUs (AMD EPYC).", "Our DFT code, r²SCAN single point with band energies, 3 runs (36 atoms, 18 k-points): from 22 s (bands at 30 k-points) to 38 s (bands at 78 k-points) on 16 vCPUs (AMD EPYC), summing to 89 s.", "Our DFT code, r²SCAN+SOC single point with band energies (36 atoms, 12 k-points, bands at 14 k-points): 38 s on 16 vCPUs (AMD EPYC).", "Together these used 57 vCPU-minutes."]}}